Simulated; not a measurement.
{"formula": "CaLaAgTe2Se", "space_group": "Cmcm", "property": "orbital make-up of the electronic states", "method": {"name": "r²SCAN+rVV10, with Löwdin's projections of the states", "program": "our DFT code", "known_error": "In our tests on 61 crystals, our DFT code and VASP agreed within 0.05 eV on a centre and 1 point on a share nine times in ten, but another choice of orbitals often changes a share by 10 to 60% of itself, and typically moves a centre by 0.1 eV, or by 0.3 for an early metal's d and 0.7 for a metal's p."}, "notes": ["Our DFT code projects the states on free atoms' orbitals, made orthogonal by Löwdin's method, and our own script averages over energy, so counts and shares are approximate.", "A shell's centre is the mean energy of the middle 80% of its filled states, over all its element's atoms, and its marks are the means around their 10% and 90% points. Its count includes its share of the bonds, so a formally empty shell has one too.", "Energies are from the valence-band top, and states are counted down to −12 eV, or −17 for La 5d, Te 5s, Te 5p and Se 4p. A shell may have gaps between its marks, so its centre is a mean and needn't be a level. Weight in a distant band can pull a mark far out, and the centre too.", "The shares of the highest filled and the lowest empty state are means over any states that are degenerate with them. Those within 0.3 eV can differ, since a flatter band nearby can outweigh that state.", "The rest of the states lies in shells that aren't named, such as most elements' outer s, or in no orbital, as between the atoms. Most metals' empty p shells aren't projected on, so their neighbours' counts and shares take in part of that weight.", "The empty d shell of Ca is projected on for the shares, and not for the counts.", "The d shells of Ca and La are wide enough to take in part of the neighbours' states, so their weight in the filled states can be too high.", "The f shell of La is empty in the free atom, so its count is mixed in from other states, and its weight in the filled states depends much on the projection.", "r²SCAN puts the empty f levels of La too low, so their share of the lowest empty states can be too high.", "These states are calculated without spin–orbit coupling, which would split Se 4p and Te 5p.", "The remaining notes are on the crystal's structure and ground state.", "r²SCAN+rVV10 puts Cu's and Ag's filled d levels too high, so such a compound's gap is typically 0.6 to 1.1 eV too narrow, and can close.", "With spin–orbit coupling a gap in r²SCAN+rVV10 is usually too narrow, so it needn't be nearer the real one than the gap without."], "structure": {"cell": {"a": 4.375, "b": 14.317, "c": 11.137}, "sites": [["Ag", "4c", 0, 0.4805, 0.25], ["Ca", "4c", 0, 0.7383, 0.25], ["La", "4a", 0, 0, 0], ["Te", "8f", 0, 0.3463, 0.0699], ["Se", "4c", 0, 0.0917, 0.25]], "relaxed_in": "r²SCAN+rVV10", "starting_structure": "a calculated one from the Open Quantum Materials Database"}, "values": {"filled_shells": {"Ag 4d": {"electrons_per_atom": 9.8, "centre_eV": -4.3, "lower_mark_eV": -4.8, "upper_mark_eV": -2.4}, "La 5d": {"electrons_per_atom": 2.0, "centre_eV": null, "lower_mark_eV": null, "upper_mark_eV": -0.9}, "La 4f": {"electrons_per_atom": 0.2, "centre_eV": -1.34, "lower_mark_eV": -3.7, "upper_mark_eV": -0.4}, "Te 5s": {"electrons_per_atom": 1.8, "centre_eV": -10.55, "lower_mark_eV": -10.9, "upper_mark_eV": -8.6}, "Te 5p": {"electrons_per_atom": 4.8, "centre_eV": -2.02, "lower_mark_eV": -4.1, "upper_mark_eV": -0.6}, "Se 4p": {"electrons_per_atom": 5.0, "centre_eV": -2.78, "lower_mark_eV": -4.8, "upper_mark_eV": -1.1}}, "shares_within_0.3_eV_of_the_valence_band_top_percent": {"Te 5p": 62, "Se 4p": 13, "Ag 4d": 8, "La 4f": 6, "La 5d": 6, "Ca 3d": 1, "Te 5s": 1, "the rest": 5}, "shares_within_0.3_eV_of_the_conduction_band_bottom_percent": {"La 5d": 65, "Ca 3d": 13, "Te 5p": 7, "La 4f": 3, "Se 4p": 2, "Ag 4d": 2, "the rest": 8}, "shares_of_the_highest_filled_state_percent": {"Te 5p": 68, "Se 4p": 10, "La 4f": 8, "Ag 4d": 8, "the rest": 5}, "shares_of_the_lowest_empty_state_percent": {"La 5d": 67, "Ca 3d": 15, "Te 5p": 5, "Se 4p": 3, "Ag 4d": 3, "the rest": 6}}, "ground_state": {"method": "r²SCAN+rVV10", "program": "our DFT code", "energy_above_hull_meV_per_atom": 99, "magnetic_order": "none"}, "notes_on_the_results": {"notes": ["Part of La 5d lies far down, among the s bands, which pull its lower mark down to −9.4 eV, and can pull its centre too, which comes out at −2.94 eV, so neither is given as a value."]}, "run_times": {"this_property": ["Our DFT code, r²SCAN+rVV10 single point with density of states, 2 runs (12 atoms, 108 k-points, 845-point k-mesh for the density of states): 40 to 49 s each on 16 vCPUs (AMD EPYC).", "Of these, the runs added for the analysis of the shells (methods run: r²SCAN+rVV10) used 11 vCPU-minutes.", "Of these, the runs added for the analysis of the band edges (methods run: r²SCAN+rVV10) used 13 vCPU-minutes.", "A calculation may also rest on runs that weren't added for it."]}}